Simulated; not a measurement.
{"formula": "C24H22ClNO3", "space_group": "P1", "property": "effective masses", "method": {"name": "r²SCAN+rVV10 without spin–orbit coupling or phonons, as the bare bands' conductivity masses, averaged over each edge's carriers at 300 K", "program": "The DFT code and BoltzTraP2 26.3.1"}, "notes": ["A carrier's mass is the harmonic mean over directions.", "The distance to the next band is the least at one k-point, among the states within 0.1 eV of the edge.", "A density-of-states mass gives the effective density of states at 300 K, and can lie under the conductivity mass where a band isn't parabolic.", "Values are capped at 50 mₑ. A heavier mass is only rough, and the interpolation's noise can make it far too light.", "Coordinates of k are in the reciprocal axes of the conventional cell.", "The remaining notes are on the crystal's structure and ground state.", "In a crystal of molecules, the gap in r²SCAN+rVV10 was typically 35 to 45% narrower than by G₀W₀ in our tests."], "caution": "Some of these results are doubtful; see the notes after them.", "structure": {"cell": {"a": 6.294, "b": 8.864, "c": 9.443, "alpha": 107.01, "beta": 104.85, "gamma": 96.55}, "sites": [["C", "1a", 0, 0, 0], ["C", "1a", 0.0115, 0.194, 0.4816], ["C", "1a", 0.0375, 0.4897, 0.3783], ["C", "1a", 0.0594, 0.3498, 0.2548], ["C", "1a", 0.0794, 0.9137, 0.1217], ["C", "1a", 0.1871, 0.7824, 0.519], ["C", "1a", 0.1908, 0.1002, 0.9834], ["C", "1a", 0.2314, 0.6274, 0.4708], ["C", "1a", 0.2246, 0.3678, 0.1886], ["C", "1a", 0.24, 0.7256, 0.938], ["C", "1a", 0.2541, 0.816, 0.0901], ["C", "1a", 0.2825, 0.2569, 0.0655], ["C", "1a", 0.3608, 0.9149, 0.6038], ["C", "1a", 0.391, 0.6276, 0.907], ["C", "1a", 0.4239, 0.8046, 0.2121], ["C", "1a", 0.4527, 0.6065, 0.515], ["C", "1a", 0.5811, 0.8932, 0.6439], ["C", "1a", 0.5593, 0.6204, 0.0314], ["C", "1a", 0.5768, 0.7068, 0.1837], ["C", "1a", 0.6261, 0.7391, 0.6014], ["C", "1a", 0.8192, 0.0909, 0.0411], ["C", "1a", 0.8344, 0.3078, 0.6675], ["C", "1a", 0.885, 0.2007, 0.21], ["C", "1a", 0.9607, 0.0948, 0.3131], ["H", "1a", 0.0154, 0.7983, 0.4849], ["H", "1a", 0.1082, 0.7296, 0.8402], ["H", "1a", 0.2857, 0.105, 0.3096], ["H", "1a", 0.268, 0.0397, 0.8979], ["H", "1a", 0.3314, 0.4866, 0.2325], ["H", "1a", 0.3259, 0.0353, 0.6342], ["H", "1a", 0.3768, 0.557, 0.7888], ["H", "1a", 0.4239, 0.3094, 0.0374], ["H", "1a", 0.4352, 0.8708, 0.3309], ["H", "1a", 0.49, 0.4873, 0.4823], ["H", "1a", 0.7176, 0.9969, 0.7069], ["H", "1a", 0.7055, 0.6952, 0.2788], ["H", "1a", 0.6684, 0.0016, 0.0194], ["H", "1a", 0.6651, 0.2906, 0.6762], ["H", "1a", 0.7965, 0.72, 0.6311], ["H", "1a", 0.7357, 0.2399, 0.2347], ["H", "1a", 0.7735, 0.1611, 0.9641], ["H", "1a", 0.8151, -0.0014, 0.2836], ["H", "1a", 0.8885, 0.4303, 0.6704], ["H", "1a", 0.9532, 0.2839, 0.7612], ["H", "1a", 0.9194, 0.9031, 0.889], ["H", "1a", 0.9285, 0.8278, 0.1067], ["O", "1a", 0.195, 0.2681, 0.5691], ["O", "1a", 0.8205, 0.1954, 0.5189], ["O", "1a", 0.8577, 0.4948, 0.4072], ["N", "1a", 0.1436, 0.0208, 0.2813], ["Cl", "1a", 0.756, 0.5026, 0.9972]], "relaxed_in": "r²SCAN+rVV10", "starting_structure": "a measured one from the Crystallography Open Database"}, "values": {"electron_mass_mₑ": 29, "electron_masses_by_direction_mₑ": {"at 14° from [011]": 15, "at 19° from the normal to the bc plane": 40, "at 17° from [1−11]": "over 50"}, "electron_density_of_states_mass_mₑ": 15, "effective_density_of_conduction_states_at_300_K_per_cm3": 1.5e+21, "conduction_bottom_at": "near k = (0.33, −0.33, 0.33)", "distance_to_the_next_conduction_band_eV": 0.91, "hole_mass_mₑ": 34, "hole_masses_by_direction_mₑ": {"at 6° from b": 16, "at 20° from the normal to the ab plane": "over 50", "at 22° from a": "over 50"}, "hole_density_of_states_mass_mₑ": 14, "effective_density_of_valence_states_at_300_K_per_cm3": 1.4e+21, "valence_top_at": "near k = (0.14, 0, 0.18)", "distance_to_the_next_valence_band_eV": 0.22}, "ground_state": {"method": "r²SCAN+rVV10", "program": "dft", "energy_above_hull_meV_per_atom": 228, "magnetic_order": "none"}, "notes_on_the_results": {"notes": ["Electrons, whose edge lies at a point near k = (0.33, −0.33, 0.33): 15.1 mₑ at 14° from [011], 39.9 at 19° from the normal to the bc plane and 83 at 17° from [1−11], with a harmonic mean of 29.0. Their density-of-states mass, with all bands and valleys, is 15.3 mₑ. At the edge's own wavevector, the next band lies 1.22 eV higher. Among the states within 0.1 eV of the edge, that vertical distance falls to about 0.91 eV.", "Holes, whose edge lies at a point near k = (0.14, 0, 0.18): 16.4 mₑ at 6° from b, 55 at 20° from the normal to the ab plane and 100 at 22° from a, with a harmonic mean of 33.7. Their density-of-states mass, with all bands and valleys, is 14.5 mₑ. At the edge's own wavevector, the next band lies 0.28 eV lower. Among the states within 0.1 eV of the edge, that vertical distance falls to about 0.22 eV.", "HSE06 puts the valence top at Γ, so the holes' masses may differ from these.", "The remaining notes are on the crystal's structure and ground state.", "Its volume ends 7% smaller than in the measured structure from which it began. The calculation leaves out thermal and zero-point expansion."], "on_the_method": {"known_error": "We have no test on crystals of molecules or on bands as narrow as its electrons' and holes', whose masses depend strongly on the functional, and whose real carriers often hop as small polarons."}}, "run_times": {"this_property": ["r²SCAN+rVV10 single point with band energies, 5 runs (51 atoms, 36 k-points): from 15 s (bands at 2 k-points) to 77 s (bands at 320 k-points) on 16 vCPUs, summing to 4.5 min.", "BoltzTraP2, band interpolation and Boltzmann transport (51 atoms, 5 bands, 196 irreducible k-points): 3 s on 4 vCPUs (AMD EPYC).", "Together these used 73 vCPU-minutes."]}}